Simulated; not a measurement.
{"formula": "LaRhP", "space_group": "I4_1md", "property": "surface energy and work function", "of": {"face": "(1 1 2)", "terminations": ["Rh, with La at 0.47 Å beneath it as cut", "P, with La at 0.43 Å beneath it as cut"]}, "method": {"name": "r²SCAN on a slab", "program": "dft", "known_error": "In our r²SCAN tests, work functions were 0.2 eV too low on average and up to 0.7 (37 faces of 16 crystals), and five elements' mean surface energies within 21% of measurement; compounds' are untested."}, "notes": ["The surface stress is rough: in our test on one face of a metal, it went from 0.8 to 1.9 N/m with the mesh and the thickness.", "The cut breaks 13.2 La–P (3.15 to 3.20 Å), 13.2 La–Rh (3.12 to 3.19 Å) and 4.4 Rh–P (2.39 Å) bonds per nm², for the two new faces together.", "The slab's two sides differ, so its energy and stress are their means, and any pair of numbers is in the order of the terminations.", "The slab is bare and stoichiometric. A learned potential (PET-OMat) chose its cut and starting positions, from which r²SCAN relaxed it, with its middle held. A reconstruction may have been missed, and no other thickness was tried."], "structure": {"cell": {"a": 4.145, "c": 14.354}, "sites": [["La", "4a", 0, 0, 0], ["Rh", "4a", 0, 0, 0.4126], ["P", "4a", 0, 0, 0.5798]], "relaxed_in": "r²SCAN", "starting_structure": "a calculated one from the Materials Project", "slab": {"atoms": 30, "thickness_A": 13.6, "surface_cell": {"a": 5.86, "b": 7.75, "gamma": 90.0}}}, "values": {"mean_surface_energy_J_per_m2": 1.1, "work_function_eV": [3.27, 3.55], "mean_tensile_surface_stress_averaged_over_directions_N_per_m": 1.0, "outer_atoms_move_out_from_slab_middle_A": [{"Rh": -0.42}, {"P": -0.18}]}, "ground_state": {"method": "r²SCAN", "program": "dft", "energy_above_hull_meV_per_atom": 0, "magnetic_order": "none"}, "run_times": {"this_property": ["The learned potential PET-OMat, first guess at the structure, which DFT may not use (6 atoms): 8 s on 4 vCPUs (AMD EPYC).", "The learned potential PET-OMat, screening and relaxations of candidate slabs, 3 runs (at most 112 atoms): from 27 s (1 face) to 2.7 min (12 faces) on 16 vCPUs, summing to 3.7 min.", "r²SCAN relaxation in a fixed cell, 4 runs (cell with vacuum): from 19 s (12 atoms, 81 k-points, 5 steps) to 96 s (24 atoms, 45 k-points, 6 steps) on 16 vCPUs (AMD EPYC), summing to 3.9 min.", "r²SCAN single point, 5 runs: from 22 s (12 atoms, 196 k-points, cell with vacuum) to 1.7 min (24 atoms, 98 k-points, cell with vacuum) on 16 vCPUs (AMD EPYC), summing to 5.1 min.", "r²SCAN single point, 3 runs (6 atoms): from 79 s (1,960 k-points) to 2.4 min (1,680 k-points) on 4 vCPUs (AMD EPYC), summing to 5.7 min.", "Together these used 3.8 vCPU-hours.", "These runs were for 4 cuts of its faces together."]}}